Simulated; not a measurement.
{"material": "amorphous Nb₇₄Te₂₆ oxide", "family": "optical oxide films and glasses", "design": {"base": "Nb", "second": "Te", "second_percent": 26, "third": null, "third_percent": 0, "fourth": null, "fourth_percent": 0}, "nominal_atomic_percent": {"Nb": 21.96, "O": 70.33, "Te": 7.72}, "method": "One cell of this glass, which learned potentials quenched from the melt and DFT then relaxed. One cell's values scatter about the glass's. Springs kept the hot anions from pairing. So fast a quench leaves more disorder than a real glass has, and the composition may really crystallise or unmix. VASP then calculated the cells in r²SCAN+rVV10 at one k-point, without spin. A cell counts as relaxed if no force is over 0.15 eV/Å. A learned potential proposes how the ions follow a strain or a field, and directions in which it slides are pinned. That can leave one cell's modulus a fifth too high. The moduli are Voigt's averages, an upper bound. Neighbours are counted within 1.32 times the cation's usual distance to its three nearest anions, and their means are over the cations. The mean bond length averages each kind of bond's median. The formation energy is from the elements' crystals and molecules, whose runs had their own cutoff and k-meshes, with no correction. The electrons' responses are plain r²SCAN's. The spectrum is of independent electrons on a finer mesh, with the empty bands raised by HSE06's shift. Tauc's line is fitted where α is 30,000 to 200,000 per cm, and no gap is given where it ends well below the cells' lowest transitions. The index is at 633 nm, from ε∞ in a finite field, with that spectrum's dispersion.", "check_against_measurements": {"summary": "Against measurements on dense films and bulk glasses of oxides and oxynitrides, this method's mean error, and its root-mean-square error in a change, were: density 1% low and 5% (45 cases); Young's modulus 18% low and 21% (29 cases); index 1% high and 3% (34 cases); dielectric constant κ 3% low and 37% (76 cases); Tauc gap 13% low and 23% (31 cases, and 1 with no value). Over amorphous materials of all sorts, they were 1% high and 2% for 50 bond lengths, and 1% high and 13% for 53 coordination numbers. No formation energy or thermal conductivity was compared.", "properties": {"density": {"bar": "met", "least_change_taken_as_resolved": "12%"}, "Young's modulus": {"bar": "missed, with an error in a change of 21% (23% among films), against a bar of 11% and 64% for predicting no change", "least_change_taken_as_resolved": "26%"}, "refractive index": {"bar": "missed, with an error in a change of 4.1% among films, against a bar of 3.5% and 19% for predicting no change", "least_change_taken_as_resolved": "7%"}, "dielectric constant κ": {"bar": "missed, with an error in a change of 37% (45% among films), against a bar of 15% and 90% for predicting no change", "least_change_taken_as_resolved": "57%"}, "Tauc gap": {"bar": "missed, with an error in a change of 23%, against a bar of 9% and 39% for predicting no change", "least_change_taken_as_resolved": "26%"}, "mean bond length": {"bar": "missed, with an error in a change of 2.7% among films, against a bar of 2% and 22% for predicting no change", "least_change_taken_as_resolved": "4%"}, "mean coordination number": {"bar": "missed, with an error in a change of 13% (15% among films), against a bar of 10% and 69% for predicting no change", "least_change_taken_as_resolved": "17%"}}}, "atoms_in_the_cell": {"Nb": 22, "O": 71, "Te": 8}, "density_g_per_cm3": 4.814, "youngs_modulus_gpa": 68.436, "mean_coordination": 5.2, "mean_bond_length_angstrom": 1.966, "formation_energy_ev_per_atom": -2.443, "static_dielectric_constant": 27.856, "refractive_index": 2.236, "tauc_gap_ev": 3.716, "bulk_modulus_gpa": 49.797, "shear_modulus_gpa": 26.923, "electronic_dielectric_constant": 4.711, "hse06_gap_between_levels_at_gamma_ev": 3.828, "failures": [], "structure_from_the_learned_potential": {"cubic_cell_side_angstrom": 11.257, "positions_angstrom": {"Nb": [[2.417, 4.244, 9.443], [5.075, 9.923, 9.063], [0.992, 5.661, 0.606], [8.419, 8.773, 3.157], [11.042, 2.013, 9.484], [6.048, 3.961, 2.339], [10.163, 5.398, 8.735], [7.185, 7.461, 7.179], [9.357, 8.08, 10.933], [4.505, 9.507, 4.754], [9.146, 5.678, 2.117], [3.889, 3.549, 5.262], [4.661, 1.85, 11.004], [7.608, 11.001, 5.885], [9.115, 2.173, 1.324], [1.714, 9.305, 7.644], [0.449, 3.854, 3.763], [0.85, 9.09, 4.368], [7.086, 10.624, 0.187], [5.557, 6.632, 4.373], [1.045, 10.201, 11.102], [10.126, 0.65, 4.456]], "O": [[10.223, 7.257, 9.558], [6.782, 8.217, 3.727], [0.931, 0.608, 10.304], [10.89, 9.13, 0.394], [5.249, 8.168, 5.895], [3.285, 1.822, 5.837], [7.115, 4.211, 4.103], [8.309, 1.022, 11.22], [6.208, 8.643, 8.41], [4.127, 0.44, 9.801], [6.193, 2.504, 9.809], [4.779, 11.044, 7.38], [1.936, 7.149, 0.674], [9.554, 0.233, 6.15], [3.253, 6.057, 9.423], [10.404, 8.898, 3.679], [7.65, 9.984, 1.812], [0.835, 7.129, 4.761], [1.442, 2.771, 8.702], [3.146, 1.578, 0.934], [0.539, 11.085, 4.315], [9.958, 0.793, 8.796], [7.833, 1.61, 4.69], [2.225, 4.324, 0.133], [3.05, 4.584, 7.361], [1.879, 8.807, 2.792], [4.106, 7.777, 3.765], [5.616, 3.144, 6.142], [5.072, 3.511, 0.885], [7.226, 1.181, 7.157], [2.042, 11.241, 7.592], [6.847, 11.186, 9.39], [2.805, 9.725, 0.342], [0.523, 5.208, 9.849], [10.216, 3.539, 8.462], [1.094, 2.502, 2.51], [2.065, 7.4, 7.257], [5.454, 5.786, 2.704], [8.536, 9.642, 10.482], [3.515, 9.058, 8.63], [10.45, 4.903, 4.831], [4.201, 10.068, 2.825], [9.736, 0.938, 2.478], [7.572, 7.2, 10.507], [8.427, 4.783, 9.631], [7.402, 2.644, 1.92], [0.907, 9.343, 9.276], [0.378, 9.208, 6.319], [8.521, 10.482, 4.154], [8.728, 6.641, 7.67], [9.001, 6.732, 3.68], [6.216, 6.027, 8.317], [0.749, 5.26, 2.466], [11.155, 5.798, 7.175], [5.9, 10.794, 5.021], [7.543, 5.17, 1.424], [5.827, 0.748, 0.704], [7.007, 6.385, 5.653], [0.991, 11.195, 1.592], [4.586, 3.238, 3.589], [10.27, 6.083, 0.614], [4.383, 5.472, 5.301], [7.824, 9.24, 6.517], [3.845, 3.18, 9.755], [2.785, 9.685, 5.394], [5.601, 9.553, 10.917], [10.35, 2.662, 11.139], [9.775, 3.857, 2.334], [10.718, 2.392, 4.652], [2.007, 3.982, 4.702], [8.752, 7.75, 1.533]], "Te": [[10.449, 6.636, 5.577], [3.661, 6.417, 7.594], [7.469, 3.19, 5.657], [2.239, 0.999, 2.472], [3.506, 1.172, 7.708], [6.779, 5.564, 10.086], [7.711, 1.599, 9.088], [3.492, 8.565, 1.772]]}}, "structure_relaxed_by_dft": {"cubic_cell_side_angstrom": 11.316, "positions_angstrom": {"Nb": [[2.442, 4.323, 9.476], [5.081, 10.139, 8.984], [0.928, 5.626, 0.576], [8.616, 8.734, 3.079], [11.091, 2.147, 9.599], [6.078, 3.955, 2.355], [10.16, 5.634, 8.971], [7.318, 7.714, 7.171], [9.337, 8.431, 11.026], [4.547, 9.347, 4.734], [9.457, 5.586, 2.047], [3.742, 3.645, 5.24], [4.725, 1.864, 11.027], [7.621, 11.13, 5.73], [9.137, 2.141, 1.364], [1.712, 9.311, 7.842], [0.283, 3.676, 3.765], [1.01, 9.026, 4.621], [7.073, 10.673, 0.093], [5.843, 6.478, 4.437], [1.052, 10.438, 11.281], [10.334, 0.109, 4.161]], "O": [[10.344, 7.458, 9.861], [7.039, 8.046, 3.613], [0.981, 0.737, 10.404], [10.8, 9.599, 0.437], [5.489, 8.052, 5.841], [3.141, 1.876, 5.867], [6.889, 4.349, 4.287], [8.303, 1.111, 11.153], [6.341, 9.043, 8.239], [4.142, 0.451, 9.891], [6.255, 2.603, 9.972], [4.702, 11.284, 7.38], [1.729, 7.201, 0.739], [9.633, 0.229, 5.82], [3.474, 6.049, 9.463], [10.479, 9.285, 3.837], [7.912, 9.693, 1.477], [0.579, 7.111, 4.851], [1.378, 2.906, 8.729], [3.251, 1.577, 0.933], [0.857, 10.96, 4.428], [9.984, 0.975, 8.846], [7.427, 1.662, 4.685], [2.246, 4.386, 0.132], [3.008, 4.67, 7.378], [1.918, 8.632, 2.971], [4.364, 7.667, 3.752], [5.44, 3.095, 6.298], [5.103, 3.545, 0.898], [7.36, 0.942, 7.18], [1.998, 11.238, 7.567], [6.777, 0.089, 9.457], [2.767, 9.751, 0.483], [0.682, 5.414, 9.836], [10.203, 3.73, 8.879], [1.313, 2.748, 2.348], [1.983, 7.361, 7.526], [5.591, 5.783, 2.654], [8.549, 9.878, 10.245], [3.59, 9.114, 8.57], [10.44, 4.738, 4.952], [4.151, 9.976, 2.878], [9.768, 0.764, 2.343], [7.616, 7.414, 10.771], [8.303, 5.031, 9.637], [7.412, 2.605, 1.997], [1.0, 9.46, 9.51], [0.393, 9.198, 6.492], [8.419, 10.548, 3.881], [8.784, 6.995, 7.965], [9.326, 6.755, 3.672], [6.19, 6.462, 8.45], [0.324, 5.292, 2.431], [10.964, 5.766, 7.303], [5.879, 10.646, 5.038], [7.756, 5.098, 1.601], [5.879, 0.696, 0.733], [7.273, 6.368, 5.782], [1.084, 0.084, 1.74], [4.519, 3.266, 3.612], [10.226, 5.575, 0.327], [4.483, 5.456, 5.306], [8.004, 9.308, 6.287], [3.805, 3.154, 9.811], [2.838, 9.373, 5.55], [5.646, 9.61, 10.831], [10.441, 2.635, 0.023], [9.797, 3.636, 2.493], [10.984, 2.028, 4.332], [1.923, 3.998, 4.683], [9.334, 7.654, 1.537]], "Te": [[10.258, 6.507, 5.577], [3.659, 6.48, 7.625], [7.242, 3.182, 5.756], [2.364, 1.198, 2.519], [3.333, 1.249, 7.677], [6.737, 5.879, 10.171], [7.759, 1.682, 9.202], [3.416, 8.5, 1.801]]}}, "run_times": ["melt and quench on the learned potential PET-MAD-S 1.6 (with VASP's single points, to correct its pressure), 6 runs (98 to 101 atoms): 7,244 to 8,759 s each on 4 vCPUs (AMD EPYC).", "r²SCAN+rVV10 relaxation in VASP, 6 runs (98 to 101 atoms): 591 to 1,454 s each on 16 vCPUs (AMD EPYC, Intel Xeon).", "r²SCAN response to a field in VASP, 4 runs (98 to 101 atoms): 3,383 to 5,213 s each on 16 vCPUs (AMD EPYC).", "r²SCAN response to a field in VASP (again, by damped steps, as the Born charges had missed their sum rule), 2 runs (101 atoms): 5,573 to 8,773 s each on 16 vCPUs (AMD EPYC, Intel Xeon).", "r²SCAN+rVV10 force constants in VASP, 4 runs (98 to 101 atoms): 537 to 1,259 s each on 16 vCPUs (AMD EPYC, Intel Xeon).", "r²SCAN+rVV10 elastic constants in VASP, 6 runs (98 to 101 atoms): 1,009 to 1,679 s each on 16 vCPUs (AMD EPYC, Intel Xeon).", "HSE06 levels in VASP, 4 runs (98 to 101 atoms): 355 to 476 s each on 16 vCPUs (AMD EPYC).", "r²SCAN optical spectrum in VASP, 4 runs (98 to 101 atoms): 955 to 1,503 s each on 16 vCPUs (AMD EPYC, Intel Xeon)."]}